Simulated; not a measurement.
{"formula": "Co5Ga6", "space_group": "Immm", "property": "relaxed structure and formation energy", "method": {"name": "r²SCAN", "program": "dft", "known_error": "On magnetic metals in our tests, it missed measured formation enthalpies by 0.08 eV per atom and volumes by 2% on average. Its competing phases and elements may have used one too. Put on one zero, their energies agreed within 0.13 meV per atom in nine of ten, but about one magnetic run in fifty ended in another state."}, "notes": ["A learned potential took the relaxation's first steps, and DFT finished it. No distortion of lower symmetry was looked for, except any that an order of spins or orbitals brings, so the crystal may be unstable against one.", "The hull is built from a list of measured and predicted phases of these elements, in the same method. Most of those were relaxed by a learned potential and then loosely by DFT, which in a few left the potential's cell as it was.", "In our tests the cohesive energies of 22 transition metals missed by 0.4 eV per atom on average, and a compound carries its elements' errors in proportion.", "The states at the Fermi level are averaged over about 0.1 eV.", "A label such as Co1 counts that element's sites, in the structure's order.", "The formation energy is relative to ferromagnetic fcc Co (lower in r²SCAN than its usual form) and α-Ga.", "Our list of phases has no other structure of this formula, so none was compared.", "r²SCAN puts the magnetic metals Cr, Fe and Co too low in energy beside many of their compounds, so one that has been made can seem unstable, most of all where that element is among its competing phases. In our tests, the formation energies of CoSb, Co₂P, Zr₂Co, HfCo₂, FeGe, FeSi and Cr₃Si lay about 0.1 to 0.2 eV per atom above measured ones, but those of Pt's alloys with Cr or Fe (CrPt₃, FePt, FePt₃ and Fe₃Pt) lay about as far below.", "r²SCAN can give a metal moments that are too large, or that the real one lacks, and can choose the wrong order."], "caution": "Some of these results are doubtful; see the notes after them.", "values": {"formation_energy_eV_per_atom": -0.182, "energy_above_hull_meV_per_atom": 11, "cohesive_energy_eV_per_atom": 3.88, "band_gap_eV": 0.0, "states_at_fermi_level_per_eV_per_atom": 0.4, "unenhanced_sommerfeld_coefficient_mJ_per_K2_per_mol_of_atoms": 0.94, "density_g_per_cm3": 8.68, "volume_Å3_per_atom": 12.4, "magnetic_order": "antiferromagnetic", "kind_of_order_is_decided_in_this_method": true, "net_moment_μB_per_formula_unit": 0.0, "dimensions_of_bonding": 3, "is_polar": false, "nearest_neighbours_Å": {"Co–Ga": 2.43}, "neighbours": {"Co1": "8 Ga (4 at 2.43 and 4 at 2.50 Å) and 4 Co at 2.82 Å [distorted cuboctahedron]", "Co2": "8 Ga (4 at 2.44 and 4 at 2.46 Å) and 4 Co (2 at 2.80 and 2 at 2.84 Å) [distorted anticuboctahedron]", "Co3": "8 Ga (2 at 2.46, 4 at 2.48 and 2 at 2.51 Å) and 6 Co (2 at 2.80, 2 at 2.82 and 2 at 2.84 Å)", "Ga1": "6 Co (4 at 2.46 and 2 at 2.50 Å) and 5 Ga (1 at 2.63 and 4 at 2.81 Å)", "Ga2": "7 Co at 2.43 to 2.51 Å and 6 Ga at 2.71 to 2.93 Å"}, "lowest_mixture_of_other_formulas": [{"formula": "CoGa", "space_group": "Pm-3m", "share_of_atoms": 0.727, "formation_energy_eV_per_atom": -0.189, "structure_is_from": "the Materials Project"}, {"formula": "CoGa2", "space_group": "P4/mmm", "share_of_atoms": 0.273, "formation_energy_eV_per_atom": -0.204, "structure_is_by_analogy": true}], "energy_above_that_mixture_meV_per_atom": 11}, "structure": {"cell": {"a": 4.039, "b": 5.594, "c": 12.073}, "sites": [["Co", "2a", 0, 0, 0], ["Co", "4i", 0, 0, 0.3277], ["Co", "4j", 0.5, 0, 0.1626], ["Ga", "4h", 0, 0.2353, 0.5], ["Ga", "8l", 0, 0.2575, 0.1622]], "relaxed_in": "r²SCAN", "before_relaxation": {"source": "a calculated one from the Alexandria database", "space_group": "Immm", "cell": {"a": 4.075, "b": 5.634, "c": 12.196}, "sites": [["Co", "2a", 0, 0, 0], ["Co", "4i", 0, 0, 0.326], ["Co", "4j", 0.5, 0, 0.1615], ["Ga", "4h", 0, 0.2332, 0.5], ["Ga", "8l", 0, 0.259, 0.1615]]}}, "notes_on_the_results": {"notes": ["The relaxed crystal is itself among the listed phases, one from Alexandria.", "In its magnetic order, a distortion strains the crystal by up to 0.5% and shifts atoms by up to 0.01 Å, which is averaged out in the structure that is given."]}, "run_times": {"relaxation_and_ground_state": ["The learned potential PET-OMat, first guess at the structure, which DFT may not use (11 atoms): 11 s on 4 vCPUs (AMD EPYC).", "r²SCAN single point, 9 runs: from 11 s (11 atoms, 64 k-points, spin-polarised) to 94 s (22 atoms, 160 k-points, spin-polarised, light settings) on 4 vCPUs, summing to 4.7 min.", "r²SCAN single point, 4 runs (spin-polarised): from 23 s (22 atoms, 216 k-points, light settings) to 57 s (22 atoms, 240 k-points, light settings) on 16 vCPUs, summing to 2.2 min.", "r²SCAN single point, 2 runs (22 atoms, spin-polarised): 4 s (240 k-points, light settings) and 4 s (400 k-points) on one H100 GPU.", "r²SCAN relaxation, 2 runs (11 atoms, spin-polarised): 35 s (243 k-points, 6 steps) and 1.7 min (800 k-points, 4 steps) on 4 vCPUs.", "r²SCAN relaxation (11 atoms, 648 k-points, spin-polarised, 5 steps): 4 s on one H100 GPU.", "r²SCAN relaxation (22 atoms, 180 k-points, spin-polarised, 6 steps): 1.9 min on 16 vCPUs (Intel Xeon).", "r²SCAN single point, 3 runs (22 atoms, spin-polarised, light settings): from 4.7 min (216 k-points) to 19 min (160 k-points) on 16 vCPUs, summing to 30 min.", "r²SCAN single point (11 atoms, 320 k-points, spin-polarised, light settings): 2.8 min on 4 vCPUs (AMD EPYC 9R05).", "r²SCAN single point (22 atoms, 240 k-points, spin-polarised, light settings): 2.7 min on one H100 GPU.", "r²SCAN single point, with its SCF unconverged (22 atoms, 240 k-points, spin-polarised, light settings): 12 min on 4 vCPUs (Intel Xeon 6975P-C).", "r²SCAN single point with band energies (22 atoms, 400 k-points, bands at 239 k-points, spin-polarised): 6 s on one H100 GPU.", "Together these used 11 vCPU-hours and 3.0 min of an H100."]}}